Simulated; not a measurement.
{"formula": "Pb2CdCl6", "space_group": "Pnnm", "property": "orbital make-up of the electronic states", "method": {"name": "r²SCAN+rVV10, with Löwdin's projections of the states", "program": "our DFT code", "known_error": "In our tests on 61 crystals, our DFT code and VASP agreed within 0.05 eV on a centre and 1 point on a share nine times in ten, but another choice of orbitals often changes a share by 10 to 60% of itself, and typically moves a centre by 0.1 eV, or by 0.3 for an early metal's d and 0.7 for a metal's p."}, "notes": ["Our DFT code projects the states on free atoms' orbitals, made orthogonal by Löwdin's method, and our own script averages over energy, so counts and shares are approximate.", "A shell's centre is the mean energy of the middle 80% of its filled states, over all its element's atoms, and its marks are the means around their 10% and 90% points. Its count includes its share of the bonds, so a formally empty shell has one too.", "In our tests against measurement (in arXiv:1505.05245 and arXiv:2007.11150), r²SCAN put the d states of Zn and Cd 1.6 to 3.2 eV too high.", "Energies are from the valence-band top, and states are counted down to −17 eV. A shell may have gaps between its marks, so its centre is a mean and needn't be a level. Weight in a distant band can pull a mark far out, and the centre too.", "The shares of the highest filled and the lowest empty state are means over any states that are degenerate with them. Those within 0.3 eV can differ, since a flatter band nearby can outweigh that state.", "The rest of the states lies in shells that aren't named, such as most elements' outer s, or in no orbital, as between the atoms. Most metals' empty p shells aren't projected on, so their neighbours' counts and shares take in part of that weight.", "These states are calculated without spin–orbit coupling, which would split Pb 6p.", "The remaining notes are on the crystal's structure and ground state.", "Without spin–orbit coupling, the gap in r²SCAN+rVV10 of a halide of Tl or Pb is typically about 10% too narrow.", "With spin–orbit coupling a gap in r²SCAN+rVV10 is usually too narrow, so it needn't be nearer the real one than the gap without."], "structure": {"cell": {"a": 6.303, "b": 7.113, "c": 12.075}, "sites": [["Pb", "4e", 0, 0, 0.1765], ["Cd", "2c", 0, 0.5, 0], ["Cl", "4g", 0.231, 0.1906, 0], ["Cl", "8h", 0.2402, 0.6593, 0.152]], "relaxed_in": "r²SCAN+rVV10", "starting_structure": "a calculated one from the Alexandria database"}, "values": {"filled_shells": {"Pb 6s": {"electrons_per_atom": 2.0, "centre_eV": -5.99, "lower_mark_eV": -8.0, "upper_mark_eV": -0.5}, "Pb 6p": {"electrons_per_atom": 1.2, "centre_eV": null, "lower_mark_eV": null, "upper_mark_eV": -1.9}, "Cd 4d": {"electrons_per_atom": 10.0, "centre_eV": -7.15, "lower_mark_eV": -7.4, "upper_mark_eV": -6.6}, "Cl 3p": {"electrons_per_atom": 5.5, "centre_eV": -2.0, "lower_mark_eV": -3.8, "upper_mark_eV": -0.9}}, "shares_within_0.3_eV_of_the_valence_band_top_percent": {"Cl 3p": 76, "Pb 6s": 22, "Cd 4d": 1, "the rest": 1}, "shares_within_0.3_eV_of_the_conduction_band_bottom_percent": {"Pb 6p": 57, "Cl 3p": 12, "the rest": 30}, "shares_of_the_highest_filled_state_percent": {"Cl 3p": 75, "Pb 6s": 25, "the rest": 1}, "shares_of_the_lowest_empty_state_percent": {"Pb 6p": 55, "Cl 3p": 11, "the rest": 34}}, "ground_state": {"method": "r²SCAN+rVV10", "program": "our DFT code", "energy_above_hull_meV_per_atom": 62, "magnetic_order": "none"}, "notes_on_the_results": {"notes": ["Part of Pb 6p lies far down, among the s bands, which pull its lower mark down to −14.4 eV, and can pull its centre too, which comes out at −4.64 eV, so neither is given as a value."]}, "run_times": {"this_property": ["Our DFT code, r²SCAN+rVV10 single point with density of states (18 atoms, 48 k-points, 360-point k-mesh for the density of states): 73 s on 16 vCPUs (Intel Xeon)."]}}